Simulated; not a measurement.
{"formula": "C13H12BrF3O2", "space_group": "P2_1", "property": "orbital make-up of the electronic states", "method": {"name": "r²SCAN+rVV10, with Löwdin's projections of the states", "program": "our DFT code", "known_error": "In our tests on 61 crystals, our DFT code and VASP agreed within 0.05 eV on a centre and 1 point on a share nine times in ten, but another choice of orbitals often changes a share by 10 to 60% of itself, and typically moves a centre by 0.1 eV, or by 0.3 for an early metal's d and 0.7 for a metal's p."}, "notes": ["Our DFT code projects the states on free atoms' orbitals, made orthogonal by Löwdin's method, and our own script averages over energy, so counts and shares are approximate.", "A shell's centre is the mean energy of the middle 80% of its filled states, over all its element's atoms, and its marks are the means around their 10% and 90% points. Its count includes its share of the bonds, so a formally empty shell has one too.", "Energies are from the valence-band top, and states are counted down to −12 eV. A shell may have gaps between its marks, so its centre is a mean and needn't be a level. Weight in a distant band can pull a mark far out, and the centre too.", "The shares of the highest filled and the lowest empty state are means over any states that are degenerate with them. Those within 0.3 eV can differ, since a flatter band nearby can outweigh that state.", "The rest of the states lies in shells that aren't named, such as most elements' outer s, or in no orbital, as between the atoms.", "These states are calculated without spin–orbit coupling, which would split Br 4p.", "The remaining notes are on the crystal's structure and ground state.", "In a crystal of molecules, the gap in r²SCAN+rVV10 was typically 35 to 45% narrower than by G₀W₀ in our tests."], "caution": "Some of these results are doubtful; see the notes after them.", "values": {"filled_shells": {"C 2p": {"electrons_per_atom": 2.7, "centre_eV": -5.12, "lower_mark_eV": -9.4, "upper_mark_eV": -1.2}, "H 1s": {"electrons_per_atom": 0.6, "centre_eV": -5.69, "lower_mark_eV": -9.3, "upper_mark_eV": -3.2}, "O 2p": {"electrons_per_atom": 4.6, "centre_eV": -4.16, "lower_mark_eV": -8.1, "upper_mark_eV": -1.1}, "Br 4p": {"electrons_per_atom": 5.0, "centre_eV": -2.26, "lower_mark_eV": -5.5, "upper_mark_eV": -0.9}, "F 2p": {"electrons_per_atom": 5.1, "centre_eV": -6.57, "lower_mark_eV": -10.2, "upper_mark_eV": -4.7}}, "shares_within_0.3_eV_of_the_valence_band_top_percent": {"C 2p": 81, "Br 4p": 16, "O 2p": 1, "the rest": 1}, "shares_within_0.3_eV_of_the_conduction_band_bottom_percent": {"C 2p": 78, "O 2p": 9, "H 1s": 6, "Br 4p": 1, "the rest": 6}, "shares_of_the_highest_filled_state_percent": {"C 2p": 79, "Br 4p": 17, "O 2p": 2, "the rest": 1}, "shares_of_the_lowest_empty_state_percent": {"C 2p": 89, "Br 4p": 4, "H 1s": 1, "the rest": 6}}, "structure": {"cell": {"a": 5.624, "b": 7.421, "c": 15.333, "beta": 100.75}, "sites": [["C", "2a", 0.0212, 0.0072, 0.3204], ["C", "2a", 0.0372, 0.9712, -0.0011], ["C", "2a", 0.0486, 0.6781, 0.634], ["C", "2a", 0.0496, 1, 0.1596], ["C", "2a", 0.135, 0.0573, 0.2421], ["C", "2a", 0.133, 0.9942, 0.9224], ["C", "2a", 0.1608, 0.0288, 0.0821], ["C", "2a", 0.2063, 0.9014, 0.388], ["C", "2a", 0.2548, 0.7133, 0.3572], ["C", "2a", 0.3582, 0.0748, 0.9301], ["C", "2a", 0.3878, 0.1103, 0.0871], ["C", "2a", 0.4839, 0.6282, 0.4046], ["C", "2a", 0.4861, 0.1341, 0.0115], ["H", "2a", 0.0356, 0.9486, 0.8585], ["H", "2a", 0.1179, 0.423, 0.8525], ["H", "2a", 0.137, 0.4055, 0.006], ["H", "2a", 0.1407, 0.8865, 0.4507], ["H", "2a", 0.1569, 0.2962, 0.7242], ["H", "2a", 0.3015, 0.1347, 0.258], ["H", "2a", 0.3784, 0.9736, 0.4031], ["H", "2a", 0.3387, 0.6968, 0.9844], ["H", "2a", 0.3632, 0.203, 0.6124], ["H", "2a", 0.4965, 0.6428, 0.4761], ["H", "2a", 0.4914, 0.1541, 0.1503], ["H", "2a", 0.4938, 0.4874, 0.3861], ["O", "2a", 0.1155, 0.6371, 0.2983], ["O", "2a", 0.1991, 0.4137, 0.7028], ["Br", "2a", 0.508, 0.0964, 0.8295], ["F", "2a", 0.1541, 0.6374, 0.5638], ["F", "2a", 0.1465, 0.2797, 0.398], ["F", "2a", 0.2057, 0.7802, 0.6887]], "relaxed_in": "r²SCAN+rVV10", "starting_structure": "a measured one from the Crystallography Open Database"}, "ground_state": {"method": "r²SCAN+rVV10", "program": "our DFT code", "energy_above_hull_meV_per_atom": 236, "magnetic_order": "none"}, "notes_on_the_results": {"notes": ["What a shell has below the lowest energy that is counted, as in the 2s bands of N, O and F, is left out, so its count can be short. That limit may run through a band here, so the marks and centres of F 2p may depend on it.", "The remaining notes are on the crystal's structure and ground state.", "Its volume ends 9% smaller than in the measured structure from which it began. The calculation leaves out thermal and zero-point expansion."]}, "run_times": {"this_property": ["Our DFT code, r²SCAN+rVV10 single point with density of states (62 atoms, 60 k-points, 320-point k-mesh for the density of states): 4.8 min on 16 vCPUs (Intel Xeon)."]}}